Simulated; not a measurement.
{"formula": "Pd3Pb", "space_group": "Pm-3m", "property": "relaxed structure and ground state", "method": {"name": "r²SCAN+rVV10", "program": "dft", "spin_orbit_shift_from": {"band gap": "r²SCAN+rVV10+SOC", "formation energy": "r²SCAN+rVV10+SOC"}, "in_general": "The crystal is relaxed with density functional theory in a plane-wave PAW code, using r²SCAN+rVV10, with spin. That is r²SCAN, a meta-GGA functional, with the nonlocal rVV10 term for dispersion forces. DFT starts from a learned potential's guess (PET-MAD or PET-OMat) where that lies near the starting structure, and from the starting structure too where the guess goes far. A few collinear magnetic orders are tried wherever a moment survives, and the relaxation keeps the starting symmetry unless such an order lowers it. All this is at 0 K, for perfectly ordered crystals, without zero-point energy, spin–orbit coupling or a Hubbard U."}, "structure": {"cell": {"a": 4.05}, "sites": [["Pd", "3c", 0, 0.5, 0.5], ["Pb", "1a", 0, 0, 0]], "relaxed_in": "r²SCAN+rVV10", "starting_structure": "a measured one from the Crystallography Open Database", "before_relaxation": {"space_group": "Pm-3m", "cell": {"a": 4.014}, "sites": [["Pd", "3c", 0, 0.5, 0.5], ["Pb", "1a", 0, 0, 0]]}}, "values": {"volume_Å3_per_atom": 16.6, "density_g_per_cm3": 13.16, "formation_energy_eV_per_atom": -0.331, "cohesive_energy_eV_per_atom": 4.44, "band_gap_eV": 0.0, "formation_energy_with_spin_orbit_eV_per_atom": -0.308, "band_gap_with_spin_orbit_eV": 0.0, "magnetic_order": "none"}, "measured": ["Measured at an unlisted temperature: a = 4.014 Å (Zeitschrift für Metallkunde 37, 137, 1946; COD 1538795). Cells that old were often given in kX units, and so may be 0.2% too short. The relaxed volume is 2.7% larger."], "notes_on_the_results": {"notes": ["Relaxed Pd₃Pb: space group Pm-3m, 4 atoms in the primitive cell, 16.60 Å³ per atom, 13.16 g/cm³", "Neighbours: Pd has 8 Pd at 2.86 Å and 4 Pb at 2.86 Å [cuboctahedron]. Pb has 12 Pd at 2.86 Å [cuboctahedron].", "Formation energy: −0.331 eV per atom, from fcc Pd (space group Fm-3m, ferromagnetic in r²SCAN+rVV10, unlike the real metal; the moments lower it by about 10 meV per atom) and fcc Pb (space group Fm-3m).", "Magnetism: no moments. No lower state came from starting with parallel spins.", "Band gap (r²SCAN+rVV10): none, as the valence and conduction bands overlap, by at least 0.61 eV. The density of states at the Fermi level, averaged over about 0.1 eV, is 0.18 per eV per atom.", "Band gap in r²SCAN+rVV10, with spin–orbit coupling: none, as the valence and conduction bands overlap by at least 0.48 eV. Without it there is none, as they overlap by at least 0.61 eV. The two overlaps come from different k-points, so a change in them needn't all be the coupling's. The coupling lowers the density of states at the Fermi level by 0.02 per eV per atom, to 0.16.", "In r²SCAN+rVV10 the coupling raises the formation energy by 0.023 eV per atom, to −0.308."]}, "run_times": {"this_calculation": ["r²SCAN+rVV10 single point, 4 runs (4 atoms): from 3 s (128 k-points, spin-polarised) to 4 s (500 k-points, spin-polarised, light settings) on 4 vCPUs (AMD EPYC), summing to 14 s.", "r²SCAN+rVV10 relaxation (4 atoms, 9×9×9 k-mesh, 5 steps): 7 s on 4 vCPUs (AMD EPYC).", "r²SCAN+rVV10 relaxation (4 atoms, 3,456 k-points, 2 steps): 4 s on 16 vCPUs (AMD EPYC).", "r²SCAN+rVV10 single point with band energies, 4 runs (4 atoms, 686 k-points): from 3 s (bands at 17 k-points) to 10 s (bands at 385 k-points) on 4 vCPUs (AMD EPYC), summing to 22 s.", "r²SCAN+rVV10 single point with density of states (4 atoms, 2,048 k-points): 5 s on 4 vCPUs (AMD EPYC).", "r²SCAN+rVV10+SOC single point with density of states (4 atoms, 2,048 k-points): 7 s on 16 vCPUs (AMD EPYC).", "r²SCAN+rVV10+SOC single point with band energies (4 atoms, 2,048 k-points, bands at 9 k-points): 5 s on 16 vCPUs (AMD EPYC).", "Together these used 7.5 vCPU-minutes."]}}